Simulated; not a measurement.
{"formula": "La4SiTe3", "space_group": "I4/mmm", "property": "plasma frequency and Fermi velocity", "method": {"name": "r²SCAN+rVV10", "program": "The DFT code and BoltzTraP2 26.3.1", "known_error": "In our tests on 28 metals, its plasma frequencies missed the measured ones by 13% in the median and were mostly too high, most of all in the magnets Fe and FeSn, at 1.7 and 2.6 times the measured."}, "notes": ["BoltzTraP2 interpolated the bands from 183 irreducible k-points. The sums over the Fermi surface are at 300 K, without spin–orbit coupling. The plasma frequency is Drude's, unscreened. All electrons are taken to have one mean free path λ, which isn't calculated. Correlations that make electrons heavier are left out."], "caution": "The crystal's structure or ground state is in some doubt; see the notes after the results.", "structure": {"cell": {"a": 6.413, "c": 12.847}, "sites": [["La", "4c", 0, 0.5, 0], ["La", "4e", 0, 0, 0.2351], ["Si", "2a", 0, 0, 0], ["Te", "2b", 0, 0, 0.5], ["Te", "4d", 0, 0.5, 0.25]], "relaxed_in": "r²SCAN+rVV10", "starting_structure": "a calculated one, made by putting other elements into a structure from the Materials Project or the Crystallography Open Database and relaxing it with the learned potential PET-OMat"}, "values": {"plasma_frequency_eV": 3.52, "rms_fermi_velocity_1e5_m_per_s": 5.97, "resistivity_times_mean_free_path_1e-16_ohm_m2": 24.5, "lowest_plasma_frequency_eV": 3.11, "highest_plasma_frequency_eV": 3.71, "resistivity_times_mean_free_path_along_best_axis_1e-16_ohm_m2": 22.3, "resistivity_times_mean_free_path_along_worst_axis_1e-16_ohm_m2": 30.5}, "ground_state": {"method": "r²SCAN+rVV10", "program": "dft", "energy_above_hull_meV_per_atom": 27, "magnetic_order": "none"}, "notes_on_the_results": {"notes": ["The plasma frequency is 3.71 eV in the ab plane and 3.11 along c, with a root mean square of 3.52. On their own k-mesh, these sums have 0.44 states per eV and atom at the Fermi level.", "The resistivity times λ is 22.3 × 10⁻¹⁶ Ω m² in the ab plane and 30.5 along c, with a harmonic mean of 24.5.", "The remaining notes are on the crystal's structure and ground state.", "Another structure of this formula, one built by analogy with a form of La₄GaTe₃, in space group P2/c, lies 26 meV per atom below the crystal."]}, "run_times": {"this_property": ["r²SCAN+rVV10 single point with band energies (8 atoms, 200 k-points, bands at 38 k-points): 31 s on 4 vCPUs (Intel Xeon).", "r²SCAN+rVV10 single point with band energies, 4 runs (8 atoms, 200 k-points): from 9 s (bands at 84 k-points) to 21 s (bands at 183 k-points) on 16 vCPUs, summing to 66 s.", "BoltzTraP2, band interpolation and Boltzmann transport, 3 runs (8 atoms, 4 bands): from 3 s (38 irreducible k-points) to 4 s (183 irreducible k-points) on 4 vCPUs (AMD EPYC), summing to 10 s.", "Together these used 20 vCPU-minutes."]}}